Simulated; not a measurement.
{"formula": "V5CrSi2", "space_group": "P-4m2", "property": "relaxed structure and formation energy", "method": {"name": "r²SCAN", "program": "dft", "known_error": "On magnetic metals in our tests, it missed measured formation enthalpies by 0.08 eV per atom and volumes by 2% on average. Its competing phases and elements may have used any of our builds. Put on one zero, their energies agreed within 0.13 meV per atom in nine of ten, but about one magnetic run in fifty ended in another state."}, "notes": ["A learned potential took the relaxation's first steps, and DFT finished it. No distortion of lower symmetry was looked for, except any that an order of spins or orbitals brings, so the crystal may be unstable against one.", "The hull is built from a list of measured and predicted phases of these elements, in the same method. Most of those were relaxed by a learned potential and then loosely by DFT, which in a few left the potential's cell as it was.", "In our tests the cohesive energies of 22 transition metals missed by 0.4 eV per atom on average, and a compound carries its elements' errors in proportion.", "The states at the Fermi level are averaged over about 0.1 eV.", "A label such as V1 counts that element's sites, in the structure's order.", "The formation energy is relative to bcc V, antiferromagnetic bcc Cr and diamond Si.", "Our list of phases has no other structure of this formula, so none was compared.", "r²SCAN puts the magnetic metals Cr, Fe and Co too low in energy beside many of their compounds, so one that has been made can seem unstable, most of all where that element is among its competing phases. In our tests, the formation energies of CoSb, Co₂P, Zr₂Co, HfCo₂, FeGe, FeSi and Cr₃Si lay about 0.1 to 0.2 eV per atom above measured ones, but those of Pt's alloys with Cr or Fe (CrPt₃, FePt, FePt₃ and Fe₃Pt) lay about as far below.", "r²SCAN can give a metal moments that are too large, or that the real one lacks, and can choose the wrong order."], "structure": {"cell": {"a": 4.648, "c": 4.649}, "sites": [["V", "1a", 0, 0, 0], ["V", "4k", 0.2525, 0.5, 0.2506], ["Cr", "1d", 0, 0, 0.5], ["Si", "2g", 0, 0.5, 0.7506]], "relaxed_in": "r²SCAN", "before_relaxation": {"source": "a calculated one from the Open Quantum Materials Database", "space_group": "P-4m2", "cell": {"a": 4.638, "c": 4.67}, "sites": [["V", "1a", 0, 0, 0], ["V", "4k", 0.2492, 0.5, 0.2509], ["Cr", "1d", 0, 0, 0.5], ["Si", "2g", 0, 0.5, 0.7495]]}}, "values": {"formation_energy_eV_per_atom": -0.473, "energy_above_hull_meV_per_atom": 1, "cohesive_energy_eV_per_atom": 5.0, "band_gap_eV": 0.0, "states_at_fermi_level_per_eV_per_atom": 1.13, "unenhanced_sommerfeld_coefficient_mJ_per_K2_per_mol_of_atoms": 2.66, "density_g_per_cm3": 6.0, "volume_Å3_per_atom": 12.56, "magnetic_order": "antiferromagnetic", "kind_of_order_is_decided_in_this_method": true, "net_moment_μB_per_formula_unit": 0.0, "dimensions_of_bonding": 3, "is_polar": false, "nearest_neighbours_Å": {"V–V": 2.3, "V–Cr": 2.32, "V–Si": 2.59}, "neighbours": {"V1": "2 Cr at 2.32 Å (180° apart), 4 Si at 2.60 Å and 8 V at 2.85 Å", "V2": "8 V (2 at 2.30 to 2.35 and 6 at 2.83 to 2.85 Å), 4 Si (2 at 2.59 and 2 at 2.60 Å) and 2 Cr at 2.85 Å", "Cr": "10 V (2 at 2.32 and 8 at 2.85 Å) and 4 Si at 2.60 Å", "Si": "10 V (4 at 2.59 and 6 at 2.60 Å) and 2 Cr at 2.60 Å [icosahedron]"}, "lowest_mixture_of_other_formulas": [{"formula": "V3Si", "space_group": "Pm-3n", "share_of_atoms": 0.5, "formation_energy_eV_per_atom": -0.509, "structure_is_from": "the Materials Project"}, {"formula": "V2CrSi", "space_group": "Ama2", "share_of_atoms": 0.5, "formation_energy_eV_per_atom": -0.44, "structure_is_from": "OQMD"}], "energy_above_that_mixture_meV_per_atom": 1}, "notes_on_the_results": {"notes": ["The relaxed crystal is itself among the listed phases, one from OQMD."]}, "run_times": {"relaxation_and_ground_state": ["The learned potential PET-OMat, first guess at the structure, which DFT may not use (8 atoms): 9 s on 4 vCPUs (AMD EPYC).", "r²SCAN single point, 17 runs: from 9 s (8 atoms, 320 k-points, light settings) to 60 s (8 atoms, 864 k-points, spin-polarised) on 4 vCPUs (AMD EPYC), summing to 6.5 min.", "r²SCAN single point, 11 runs (spin-polarised): from 10 s (16 atoms, 160 k-points, light settings) to 48 s (32 atoms, 216 k-points) on 16 vCPUs (AMD EPYC), summing to 4.2 min.", "r²SCAN relaxation, 3 runs (spin-polarised, 7 steps): from 15 s (8 atoms, 360 k-points) to 78 s (32 atoms, 96 k-points) on 16 vCPUs (AMD EPYC), summing to 1.9 min.", "r²SCAN single point, 2 runs (8 atoms, spin-polarised, light settings): 54 s (250 k-points) and 66 s (288 k-points) on 4 vCPUs (AMD EPYC).", "r²SCAN single point with band energies (16 atoms, 432 k-points, bands at 128 k-points, spin-polarised): 47 s on 16 vCPUs (AMD EPYC).", "Together these used 2.4 vCPU-hours."]}}